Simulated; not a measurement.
{"formula": "HgAs2", "space_group": "C2/m", "property": "Bader charges", "method": {"name": "r²SCAN+rVV10, with Bader's analysis of the density", "program": "our DFT code", "known_error": "In our tests on over 100 crystals, our DFT code's and VASP's mean charges of an element differed by 0.01 e in the median, and by about 0.3 e at most, in perchlorates, where our DFT code's match a calculation with all the electrons."}, "notes": ["Sites are numbered by element in the order of the structure's list, and are given only where an element's atoms differ by 0.05 e or more.", "A Bader charge is not an oxidation state: in a salt it's usually smaller, and in an alloy it also counts how the atoms share the space.", "Our own script averages the atoms' charges, and gives any maximum of the density on a bond between two like atoms of a non-metal or metalloid to those atoms.", "Electrons between the atoms, as in an electride, count as an atom's unless the density has a maximum there.", "The values leave out spin–orbit coupling."], "values": {"mean_charges_e": {"Hg": 0.07, "As": -0.03}, "charges_of_unlike_sites_e": {"As1": 0.04, "As2": -0.11}, "mean_basin_volumes_Å3": {"Hg": 26.4, "As": 22.9}}, "structure": {"cell": {"a": 8.097, "b": 3.63, "c": 10.056, "beta": 102.35}, "sites": [["Hg", "4i", 0.1453, 0, 0.0956], ["As", "4i", 0.1367, 0, 0.5847], ["As", "4i", 0.435, 0, 0.2709]], "relaxed_in": "r²SCAN+rVV10", "starting_structure": "a calculated one from the Alexandria database"}, "ground_state": {"method": "r²SCAN+rVV10", "program": "our DFT code", "energy_above_hull_meV_per_atom": 18, "magnetic_order": "none"}, "run_times": {"this_property": ["Our DFT code, r²SCAN+rVV10 single point with Bader charges (6 atoms, 735 k-points): 14 s on 16 vCPUs (AMD EPYC)."]}}